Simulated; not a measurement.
{"title": "F₂ breaking its F–F bond, on bare wurtzite ZnO(10-10)", "sort": "an etchant's dissociation", "process": "chemical etching, by neutral molecules or atoms in a vacuum, with no ions, light or solvent", "equation": "the surface + F₂(g) → 2 F (each on 2 Zn)", "notation": "A star marks an atom that is bound to the rest of the solid, a dot a dangling bond, and (g) one molecule or atom in the gas.", "surface": "bare wurtzite ZnO(10-10).", "molecules": ["F₂, fluorine"], "series": [{"series": "A molecule breaks one of its bonds on a bare surface (the surface: bare wurtzite ZnO(10-10))", "what_changes": "the etchant", "here": "F₂"}, {"series": "A molecule breaks one of its bonds on a bare surface (the etchant: F₂)", "what_changes": "the surface and its site", "here": "bare wurtzite ZnO(10-10)"}], "method": {"slab": "The slab was cut from the bulk crystal, with 4 bilayers, of which the lowest 2 are held. Its back is bare and relaxed. For this record DFT relaxed all but the 64 held atoms of the slab's 128 (Zn₆₄O₆₄), in a periodic cell of 12.90 by 10.39 Å at 90° (1.34 nm²) that is 25 Å high. The cell's sides and the held atoms' places were set beforehand, with our DFT code, another plane-wave PAW code.", "dft": "Plane-wave PAW DFT in VASP 6.6.1, with a cutoff of 500 eV, the Γ point alone, Gaussian smearing of 0.01 eV and a dipole correction. Each gas is one molecule in a box, at the same cutoff. The PAW datasets are VASP's F_GW_new, O_GW_new and Zn_GW, whose projectors are applied in real space on slabs. Structures were converged on r²SCAN+rVV10's own forces, to 0.03 eV/Å unless a doubt says otherwise, by our optimiser, in which a learned potential only chooses the next point. Each energy is then a single point from a fresh start, with its total moment held at a whole number. Where a closed shell on a slab had orbitals that polarise easily, or a narrow gap, a start with opposed moments was tried too, and a triplet if that won, if the gap was narrow or, in r²SCAN+rVV10, if one atom had filled and empty levels close together. A molecule with a small gap was tried at other total moments. Other methods began from r²SCAN+rVV10's moments, and on a slab kept an open shell's total. The lowest state is given, and that search can miss a lower one. The values in HSE06-D3(BJ), rev-vdW-DF2 and RPBE are such single points on r²SCAN+rVV10's structures, and not those methods' own minima or saddles. RPBE has no dispersion term, so can put a state that dispersion binds, as it does a large adsorbed molecule, far too high. Short launches in RPBE start each run, seed its spins, and print the charges of r²SCAN+rVV10's orbitals, which they then hold still. Their energies and forces, of which VASP can warn, aren't used. HSE06's exact exchange is on VASP's coarser grid (PRECFOCK = Fast), which by an estimate puts about 1% of such cases off by 0.02 to 0.05 eV, or over 10% of a small value.", "search": "Paths were searched with the potential PET-MAD (PET-MAD-S 1.6, learned from r²SCAN without spin), with D3(BJ) added. From 3 choices of reacting atoms it relaxed 80 poses with the bonds half made, tried to climb from 16 of them to saddles, and drove the bonds from 10 other starts, and found 10 paths, repeats included. One of the lowest paths was then tried in DFT. A lower path, or another reaction altogether, may exist. Any barrier between the gas and the path's start wasn't searched for in DFT. Beside those counts, a second search from 36 new starts, with another learned potential, offered DFT no further path. The lowest product was also sought by a second search, from new starts.", "zero_point_terms": "They are harmonic, from the vibrations of 8 atoms at and around the reacting bonds, with all the others held. DFT's are from central differences of 0.03 Å, which soften the turning of an X–H, so that a free H₂'s or HF's reads up to about 200i cm⁻¹. "}, "known_errors": ["This sort of step hasn't been checked against measurements. Where 17 saddles from the same search were set against experiments, mostly for small molecules on silicon and metals, r²SCAN+rVV10's energy from the gas was off by 0.38 eV on average (70% of their mean size), and too low in 16. These checks, and any counts of repeated searches, are from calculations in our DFT code, another code. The quickest 26 of 28 steps that were searched afresh in both codes had the same sort of outcome, though in one a search found only a part of the path. Their r²SCAN+rVV10 barriers and other energies differed by a mean 0.018 eV (under 2%), and by at most 0.05 eV but for two reaction energies (0.13 and 0.28 eV), whose searches probably found different products. The other 2 weren't compared.", "In a random 44 steps with a whole barrier, a harder search from another seed moved that by a mean 0.04 eV (3%), and lowered no highest saddle by over 0.05 eV, but in two it found only a barrier 0.3 or 0.5 eV (5 or 48%) higher. Of eight with a partial or stray path, it lowered one by 1.05 eV (75% of those barriers' mean). Of 11 with no barrier, it gave a saddle in one. ", "Energies are electronic ones, extrapolated to no smearing, with no zero-point, thermal or entropy terms and no spin–orbit coupling. They hold for this slab and coverage, and the slab's size wasn't varied for this case."], "reacting_bonds": {"mechanism_searched": "One F–F bond parts. The halves were drawn towards open atoms of the surface, but are free to end anywhere, or to part further.", "site_and_mechanism": "with F drawn to Zn and F to O", "bonds_to_break": ["F129–F130"], "pairs_that_the_search_drew_together": ["Zn113–F129", "O121–F130"]}, "outcome": "No barrier was found along this path. DFT followed it downhill to the reacted state. It starts 0.10 eV below the reactants apart, with the gas's nearest atom 3.1 Å from one of the surface's. The lowest product found is another form of 2 F (each on 2 Zn). The product's fragments have taken electrons from the slab's valence band, which all but closes its gap. Semilocal DFT tends to spread such holes out, and so probably puts this product too low.", "values": [{"quantity": "barrier from the path's start to its end", "definition": "No saddle was found, in r²SCAN+rVV10. The other methods didn't test that.", "eV": {"r²SCAN+rVV10": 0.0}}, {"quantity": "reaction energy", "definition": "The energy of the path's end less that of the reactants apart. It's negative where the step releases energy. The product is the minimum in which this path ends, and may not be the lowest.", "eV": {"r²SCAN+rVV10": -4.02, "HSE06-D3(BJ)": -2.22, "rev-vdW-DF2": -3.84, "RPBE": -3.57}, "agreement": "The slab's 3 methods with dispersion agree on the sign, and span 1.80 eV, or 45% of r²SCAN+rVV10's value. RPBE, without dispersion, has the same sign as r²SCAN+rVV10.", "zero_point_term_to_add_eV": {"r²SCAN+rVV10": 0.01}}, {"quantity": "reaction energy to the lowest product found", "definition": "The energy of the same bond's splitting, to the lowest product of a separate search over sites and conformers, which a learned potential proposed and DFT relaxed. No path to that product was calculated. This case's series take this value. Its route or site: with F drawn to Zn and F to O. In it Zn113 is bonded to O121, F129, O107 and O105; O123 is bonded to Zn101, Zn99 and Zn115; F129 is bonded to Zn113 and Zn115; F130 is bonded to Zn118 and Zn116.", "eV": {"r²SCAN+rVV10": -4.2, "HSE06-D3(BJ)": -2.4, "rev-vdW-DF2": -3.98, "RPBE": -3.65}, "agreement": "The slab's 3 methods with dispersion agree on the sign, and span 1.80 eV, or 43% of r²SCAN+rVV10's value. RPBE, without dispersion, has the same sign as r²SCAN+rVV10."}], "notes": ["HSE06-D3(BJ)'s values, and any that build on them, are less sure for the path's end, where r²SCAN+rVV10's gap is under 0.3 eV, since exact exchange on so few k-points can open a false gap."], "states": {"about": "All of these are r²SCAN+rVV10's, unless a key names another method. An atom's number is its place in the cell, and a bonded neighbour is any atom within about 1.3 times the sum of the covalent radii, which at a saddle can be a mere contact. Energies count from the surface before the step, with any arriving gas far away. An atom's moment is that within its Voronoi cell. A slab's gap and edges are those of the whole thin slab at its k-points, surface states and underside included, so they aren't the material's own. Where a molecule has no bound empty level, its LUMO is a state of its box. The dipole is the whole cell's, and is positive where its positive end is on top. Bader's charges are from VASP's smooth valence density, in basins that critic2 found, and in tests lay up to 0.23 e from those of our DFT code (about 6% of Si's, and 10% of H's). ", "in_order": [{"state": "the surface before the step", "is": "a minimum", "bonded_neighbours_Å": {"Zn113": "O121 1.84, O107 1.91, O105 1.91", "O121": "Zn113 1.84, Zn99 1.91, Zn97 1.91"}, "bader_charges_e": {"Zn113": 1.22, "O121": -1.22}, "gap_eV": {"r²SCAN+rVV10": 1.23, "HSE06-D3(BJ)": 2.51}, "band_edges_from_the_vacuum_eV": {"r²SCAN+rVV10": {"highest_filled": -5.91, "lowest_empty": -4.68}, "HSE06-D3(BJ)": {"highest_filled": -6.72, "lowest_empty": -4.21}}, "dipole_e_Å": -0.02}, {"state": "the arriving gas", "is": "a molecule of F₂", "lengths_Å": {"F129–F130": 1.4}, "bonded_neighbours_Å": {"F129": "F130 1.40", "F130": "F129 1.40"}, "bader_charges_e": {"F129": 0.0, "F130": 0.0}, "homo_lumo_gap_eV": {"r²SCAN+rVV10": 4.66, "HSE06-D3(BJ)": 7.13}}, {"state": "the path's start", "is": "no minimum, but the point from which DFT's free relaxation began, as the potential's search placed it", "energy_eV": -0.1, "lengths_Å": {"F129–F130": 1.4, "Zn113–F129": 3.51, "O121–F130": 3.15}}, {"state": "the path's end", "is": "a minimum", "energy_eV": -4.02, "lengths_Å": {"F129–F130": 3.33, "Zn113–F129": 2.03, "O121–F130": 3.13}, "bonded_neighbours_Å": {"Zn113": "O121 1.95, O107 2.14, O105 2.17, F130 2.02, F129 2.03", "O121": "Zn97 1.87, Zn99 1.87, Zn113 1.95", "F129": "Zn115 1.96, Zn113 2.03", "F130": "Zn119 1.96, Zn113 2.02"}, "bader_charges_e": {"Zn113": 1.4, "O121": -1.17, "F129": -0.74, "F130": -0.74, "sum over the atoms from the gas": -1.49}, "moments_muB": {"cell": 0.0}, "gap_eV": {"r²SCAN+rVV10": 0.08, "HSE06-D3(BJ)": 0.15}, "dipole_e_Å": -0.69, "other_bonds_since_the_reactants": "Zn113–F130, Zn115–F129 and Zn119–F130 formed"}]}, "structures": {"about": "Positions in Å of the reacting groups and the atoms that hold them, with the vacuum along +z. The minima and saddles are r²SCAN+rVV10's. The slab is periodic in its plane, so two bonded atoms may be printed a cell apart.", "the path's start": "Zn97 0.00 5.17 14.51; Zn99 3.23 5.17 14.51; O105 0.01 1.94 14.36; O107 3.23 1.94 14.36; Zn113 1.62 2.76 14.99; Zn115 4.84 2.76 14.99; Zn119 -1.60 2.76 14.99; O121 1.62 4.58 15.33; F129 2.45 3.75 18.26; F130 1.05 3.83 18.33", "the path's end": "Zn97 0.04 5.03 14.45; Zn99 3.21 5.04 14.46; O105 0.10 1.90 14.26; O107 3.14 1.90 14.27; Zn113 1.63 2.55 15.65; Zn115 4.62 2.61 15.38; Zn119 -1.37 2.61 15.37; O121 1.62 4.45 15.27; F129 3.30 2.28 16.78; F130 -0.03 2.26 16.77"}, "run_times": ["search for the step's paths with the learned potential PET-MAD and D3(BJ) (130 atoms): 972 s on 16 vCPUs (AMD EPYC).", "starts for a second search with the learned potential PET-MAD and D3(BJ) (130 atoms): 364 s on 8 vCPUs (AMD EPYC).", "searches for saddles and their ends with a learned potential, and not DFT (130 atoms): 107 s on one shared H100.", "r²SCAN+rVV10 relaxation in VASP, with the learned potential PET-MAD choosing the steps, 5 runs (128 to 130 atoms): 1,068 to 8,059 s each on 32 vCPUs (AMD EPYC, Intel Xeon).", "r²SCAN+rVV10 single point in VASP, after a rough start in RPBE, 9 runs (128 to 130 atoms): 552 to 21,573 s each on 32 vCPUs (AMD EPYC, Intel Xeon).", "r²SCAN+rVV10 relaxation of a molecule in VASP, with the learned potential PET-MAD choosing the steps (2 atoms): 123 s on 8 vCPUs (AMD EPYC).", "r²SCAN+rVV10 single point of a molecule in VASP, after a rough start in RPBE (2 atoms): 95 s on 8 vCPUs (AMD EPYC).", "r²SCAN+rVV10 search for saddles and their ends in VASP, with the learned potential PET-MAD choosing the steps, 2 runs (130 atoms): 16,107 to 39,810 s each on 32 vCPUs (AMD EPYC).", "search for the lowest product with the learned potential PET-MAD and D3(BJ) (130 atoms): 225 s on 16 vCPUs (Intel Xeon).", "first guesses at the step's saddles with the learned potential PET-MAD and D3(BJ) (130 atoms): 223 s on 16 vCPUs (Intel Xeon).", "relaxations with a learned potential, and not DFT (130 atoms): 26 s on one shared H100.", "checks of the proposed structures with the learned potential PET-MAD and D3(BJ) (130 atoms): 11 s on 8 vCPUs (Intel Xeon).", "rev-vdW-DF2 single point in VASP, after a rough start in RPBE, 2 runs (130 atoms): 4,159 to 7,642 s each on 32 vCPUs (Intel Xeon).", "RPBE single point in VASP, after a rough start in RPBE, 2 runs (130 atoms): 2,538 to 5,335 s each on 32 vCPUs (Intel Xeon).", "HSE06-D3(BJ) single point in VASP, after a rough start in RPBE, 3 runs (128 to 130 atoms): 1,227 to 16,429 s each on 32 vCPUs (Intel Xeon).", "rev-vdW-DF2 single point of a molecule in VASP, after a rough start in RPBE (2 atoms): 82 s on 8 vCPUs (AMD EPYC).", "RPBE single point of a molecule in VASP, after a rough start in RPBE (2 atoms): 48 s on 8 vCPUs (AMD EPYC).", "HSE06-D3(BJ) single point of a molecule in VASP, after a rough start in RPBE (2 atoms): 30 s on 8 vCPUs (AMD EPYC).", "rev-vdW-DF2 single point in VASP, after a rough start in RPBE (128 atoms): 597 s on 16 vCPUs (Intel Xeon).", "RPBE single point in VASP, after a rough start in RPBE (128 atoms): 2,104 s on 16 vCPUs (AMD EPYC).", "r²SCAN+rVV10 force constants by finite differences in VASP, 2 runs (128 to 130 atoms): 10,269 to 24,548 s each on 32 vCPUs (AMD EPYC).", "r²SCAN+rVV10 force constants by finite differences in VASP (2 atoms): 323 s on 8 vCPUs (AMD EPYC)."]}